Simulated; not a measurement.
{"formula": "Li5CoF8", "space_group": "Cmmm", "property": "Bader charges", "method": {"name": "r²SCAN+U (U = 2.3 eV on Co), with Bader's analysis of the density", "program": "our DFT code", "known_error": "In our tests on over 100 crystals, our DFT code's and VASP's mean charges of an element differed by 0.01 e in the median, and by about 0.3 e at most, in perchlorates, where our DFT code's match a calculation with all the electrons."}, "notes": ["Sites are numbered by element in the order of the structure's list, and are given only where an element's atoms differ by 0.05 e or more.", "A Bader charge is not an oxidation state: in a salt it's usually smaller, and in an alloy it also counts how the atoms share the space.", "Our own script averages the atoms' charges, and gives any maximum of the density on a bond between two like atoms of a non-metal or metalloid to those atoms.", "The remaining notes are on the crystal's structure and ground state.", "In a compound of low-spin Fe, Co or Ni without moments, the gap in r²SCAN+U can be too wide as well as too narrow."], "structure": {"cell": {"a": 5.677, "b": 8.097, "c": 5.759}, "sites": [["Li", "2a", 0, 0, 0], ["Li", "8m", 0.25, 0.25, 0.2304], ["Co", "2d", 0, 0, 0.5], ["F", "4i", 0, 0.2364, 0], ["F", "4j", 0, 0.2274, 0.5], ["F", "8o", 0.2229, 0, 0.2688]], "relaxed_in": "r²SCAN+U (U = 2.3 eV on Co)", "starting_structure": "a calculated one, made by putting other elements into a structure from the Materials Project or the Crystallography Open Database and relaxing it with the learned potential PET-OMat"}, "values": {"mean_charges_e": {"Li": 0.92, "Co": 1.73, "F": -0.79}, "charges_of_unlike_sites_e": {"F1": -0.9, "F2": -0.76, "F3": -0.75}, "mean_basin_volumes_Å3": {"Li": 2.9, "Co": 6.8, "F": 13.9}}, "ground_state": {"method": "r²SCAN+U", "program": "our DFT code", "energy_above_hull_meV_per_atom": 30, "magnetic_order": "none"}, "run_times": {"this_property": ["Our DFT code, r²SCAN+U single point with Bader charges (14 atoms, 300 k-points): 29 s on 4 vCPUs (Intel Xeon)."]}}